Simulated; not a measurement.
{"formula": "BaCuTeF", "space_group": "P4/nmm", "property": "a calculation that gave no result", "of": "the paramagnet's gap, local moments and mass enhancement, from its d electrons' repulsion", "method": {"name": "DFT+DMFT, starting from the crystal as relaxed in r²SCAN", "program": "Quantum ESPRESSO 7.5", "settings": {"double_counting": "following", "bands": "pbesol", "kelvin": 600, "anion_u": true}, "in_general": "Dynamical mean-field theory solves open d shells' density–density repulsion by quantum Monte Carlo, without magnetic order, spin–orbit coupling or correlations between atoms. It starts from DFT, with a fixed U lowering anions' p levels. U is from linear response (±0.5 eV), and J 70% of the atom's. Gaps are mostly within 1 eV of measurement (Fe₂O₃'s is nearly doubled), γ within about threefold. Some Mott insulators stay metallic. This calculation starts from PBEsol's bands. In our tests its gaps on r²SCAN's and PBEsol's bands differed by up to about 0.8 eV, either way. On r²SCAN's its γ was lower in 9 of 10 metals, typically by 15%, and so further below measurement in 8. On r²SCAN's bands over a third of the high-spin oxides of Mn, Fe and Co didn't settle, and so got no values. On PBEsol's, the fluoride MnF₂'s gap is 2 to 4 eV too narrow. Quantum ESPRESSO gives the bands and U. TRIQS gives the orbitals and lattice sums, and w2dynamics the Monte Carlo, which TRIQS repeats. Our own scripts run the loop, fit the self-energy, and derive gaps, masses and γ."}, "notes": ["Its times may leave out other runs that it had begun."], "structure": {"origin_choice": 2, "cell": {"a": 4.422, "c": 9.415}, "sites": [["Ba", "2c", 0.25, 0.25, 0.3433], ["Cu", "2a", 0.75, 0.25, 0], ["Te", "2c", 0.25, 0.25, 0.8401], ["F", "2b", 0.75, 0.25, 0.5]], "relaxed_in": "r²SCAN", "starting_structure": "a calculated one from the Materials Project"}, "notes_on_the_results": {"notes": ["In PBEsol without spin, the d shell of Cu has under 0.25 states in the nearest 1.5 eV of the filled bands or of the empty ones. That is this method's cut-off, so it finds no open shell to correlate."]}, "run_times": {"this_calculation": ["Quantum ESPRESSO, PBEsol ground state with its orbital projections (8 atoms): 23 s on 16 vCPUs (AMD EPYC)."]}}